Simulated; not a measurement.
{"formula": "Li(H2SeO3)(HSeO3)", "space_group": "Pc", "property": "band gap under pressure", "method": {"name": "r²SCAN, from cells of slightly less and more volume with the shape and atoms relaxed, at 0 K", "program": "dft", "known_error": "In our tests of r²SCAN on nine mostly stiff crystals without moments, the gap's dE/d ln V was on average 1.0 eV from the measured one and its dE/dP 7 meV per GPa, though a soft crystal's error per GPa can be many times that."}, "notes": ["The remaining notes are on the crystal's structure and ground state.", "The gap in r²SCAN is typically 20 to 30% too narrow, by our tests."], "caution": "Some of these results are doubtful; see the notes after them.", "structure": {"cell": {"a": 5.46, "b": 7.935, "c": 7.137, "beta": 122.91}, "sites": [["Li", "2a", 0, 0.2395, 0], ["H", "2a", 0.0072, 0.392, 0.6063], ["H", "2a", 0.4996, 0.2269, 0.5605], ["H", "2a", 0.9039, 0.1485, 0.3317], ["Se", "2a", 0.33, 0.1008, 0.7752], ["Se", "2a", 0.6149, 0.3935, 0.2282], ["O", "2a", 0.0764, 0.0247, 0.5226], ["O", "2a", 0.171, 0.2724, 0.8038], ["O", "2a", 0.4164, 0.2904, 0.3009], ["O", "2a", 0.5792, 0.2045, 0.7204], ["O", "2a", 0.8094, 0.2291, 0.1973], ["O", "2a", 0.9015, 0.4801, 0.4811]], "relaxed_in": "r²SCAN", "starting_structure": "a measured one, of the deuterated compound, from the Crystallography Open Database"}, "values": {"gap_slope_with_pressure_meV_per_GPa": 13.4, "gap_slope_with_log_volume_eV": -0.39, "least_direct_gap_slope_with_log_volume_eV": -0.56, "hydrostatic_bulk_modulus_GPa": 28.9}, "ground_state": {"method": "r²SCAN", "program": "dft", "energy_above_hull_meV_per_atom": 0, "band_gap_eV": 4.8, "magnetic_order": "none"}, "notes_on_the_results": {"notes": ["With 2% less and more volume (steps of 0.02 in ln V), and the shape and atoms relaxed, the pressure changes by +0.62 and −0.54 GPa, which is a bulk modulus of 28.9 GPa. Each 1% of volume changes a by 0.33%, b by 0.45% and c by 0.31%, and the angles too.", "The r²SCAN gap changes by +9 meV when squeezed and by −6 meV when stretched, so dE/d ln V is −0.39 eV and dE/dP is 13.4 meV per GPa.", "The least direct gap changes by +13 meV when squeezed and by −10 meV when stretched, so its dE/d ln V is −0.56 eV and its dE/dP is 19.3 meV per GPa.", "A slope of under 1 eV in the volume is within the method's error, so even its sign is unsure."]}, "run_times": {"this_property": ["r²SCAN relaxation in a fixed cell, 9 runs (24 atoms, 144 k-points): from 28 s (2 steps) to 73 s (8 steps) on 16 vCPUs (AMD EPYC), summing to 7.0 min.", "r²SCAN single point with band energies, 3 runs (24 atoms, 40 k-points, bands at 49 k-points): 11 to 14 s each on 16 vCPUs (AMD EPYC), summing to 39 s.", "Together these used 2.0 vCPU-hours."]}}